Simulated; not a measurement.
{"formula": "Tl2PaBr6", "space_group": "P2_1/c", "property": "band gap", "method": {"name": "HSE06, without phonons or spin–orbit coupling", "program": "dft", "known_error": "We have no test on such magnets, and in our tests on four magnetic dioxides of actinides HSE06 missed the measured gap by 0.3 eV on average."}, "notes": ["The least direct gap is taken within one spin.", "Spin–orbit coupling, which is left out, splits a partly filled f shell, and may change this gap markedly.", "Coordinates of k are in the reciprocal axes of the conventional cell.", "The remaining notes are on the crystal's structure and ground state.", "Few compounds of Pa have been made, so a missing competing phase is likelier than usual.", "A partly filled 5f shell has several states in r²SCAN, and a calculation can end in one that is up to 0.1 eV per atom above the lowest, with another gap and another ranking of the magnetic orders.", "r²SCAN puts the filled 5f levels of protactinium too high and the empty ones too low, so the real gap may be much wider than r²SCAN's, as it was by 1.5 to 2 eV in our tests of three dioxides.", "r²SCAN+rVV10 can choose the wrong magnetic order, or give one to a crystal that really has none."], "caution": "The crystal's structure or ground state is in some doubt; see the notes after the results.", "values": {"band_gap_eV": 3.23, "gap_type": "indirect, but nearly direct", "valence_top_at": "Γ", "conduction_bottom_at": "zone-boundary point k = (0.5, 0, 0)", "least_direct_gap_eV": 3.25, "least_direct_gap_at": "zone-boundary point k = (0.5, 0, 0)", "band_gap_with_spin_orbit_eV": null}, "structure": {"cell": {"a": 7.413, "b": 7.971, "c": 12.792, "beta": 124.17}, "sites": [["Tl", "4e", 0.278, 0.0826, 0.7524], ["Pa", "2a", 0, 0, 0], ["Br", "4e", 0.167, 0.0132, 0.2575], ["Br", "4e", 0.2313, 0.7018, 0.0424], ["Br", "4e", 0.3545, 0.1909, 0.0436]], "relaxed_in": "r²SCAN+rVV10", "starting_structure": "a calculated one from the Alexandria database"}, "ground_state": {"method": "r²SCAN+rVV10", "program": "dft", "energy_above_hull_meV_per_atom": 0, "band_gap_eV": 1.21, "band_gap_with_spin_orbit_eV": 1.0, "magnetic_order": "ferromagnetic", "kind_of_order_is_decided_in_this_method": false}, "notes_on_the_results": {"notes": ["Both edges belong to the majority spin.", "HSE06 with spin–orbit coupling isn't set up here for magnets. The change that the coupling makes in r²SCAN+rVV10 would leave a gap of 3.02 eV, but what it does to this partly filled shell there needn't hold in HSE06.", "The remaining notes are on the crystal's structure and ground state.", "The ground state's moments on protactinium are the spins alone, without the orbital moments that spin–orbit coupling brings. The real moments on protactinium, and their order, may be quite different, or they may vanish.", "The magnetic order is undecided, since the lowest states are too close to rank with confidence. The spins lie 7.4 Å or more apart and hardly couple, so they would be paramagnetic at all but the lowest temperatures.", "The gap depends on the order: in r²SCAN+rVV10 and on the same k-points, another state, with opposed spins and no net moment, has a gap that is 0.06 eV wider."]}, "run_times": {"this_property": ["HSE06 single point with band energies (18 atoms, 12 k-points, bands at 8 k-points, spin-polarised): 17 min on 16 vCPUs (Intel Xeon).", "HSE06 single point with band energies (18 atoms, 12 k-points, bands at 8 k-points, spin-polarised): 9.0 min on 32 vCPUs (AMD EPYC).", "PBEsol+U single point, 2 runs (18 atoms, 4 k-points, spin-polarised): 19 to 31 s each on 4 vCPUs (Intel Xeon).", "PBEsol+U search for the lowest filling of the orbitals (18 atoms, 4 k-points, spin-polarised, light settings): 21 s on 4 vCPUs (Intel Xeon).", "Together these used 9.3 vCPU-hours."]}}